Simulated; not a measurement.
{"material": "amorphous Pr₂Si₂O₇ on GaN", "family": "amorphous insulators on GaN and silicon carbide", "design": {"channel": "GaN", "host": "Si", "guest": "Pr", "share": 0.5, "nitrogen": 0}, "what": "one cell of amorphous Pr₂Si₂O₇", "formula": "Pr18O63Si18", "method": "Quenched from the melt with the learned potential PET-MAD, which also gave the vibrations, and relaxed with its cell in r²SCAN (our DFT code). The gap with vibrations is from one snapshot, so its difference from the gap at rest is noisy. A gap is at Γ. It passes over one filled level for every 20 anions, and up to as many empty ones that are spread over fewer than ten atoms. The optical permittivity is from r²SCAN in VASP.", "check_against_measurements": {"summary": "Barriers for holes were compared with 18 photoemission values from three groups, mostly of simple oxides on GaN. A change of insulator within one group's values was 0.63 eV off, against 1.03 eV for predicting no change, but among the metal oxides alone it was hardly better than predicting no change. Barriers for electrons failed the same check (1.6 eV off, no better than no change), and oxynitrides, the interface's own dipole and the other properties are unchecked.", "properties": {"barrier for holes": {"bar": "missed, with an error in a change of 0.63 eV, where 0.5 was allowed and predicting no change gives 1.03", "least_change_taken_as_resolved": "0.65 eV"}}, "failed": {"barrier for electrons": "an error in a change of 1.63 eV, against a bar of 0.50 and 1.60 for predicting no change"}}, "known_limit": "Against 12 measured cases on GaN and SiC, ten of this method's conduction edges were within about 0.8 eV, as often high as low. MgO's was about 3 eV too low, and that of an oxide of Al and Ti 1.5 eV too high. So a change in the barrier for electrons between insulators was no better than predicting none. Where our DFT code holds a lanthanide's 4f shell in the core, it uses pslibrary's PAW files with an added f projector. That projector was set by agreement with VASP, so a repeat in VASP isn't wholly independent.", "caveats": ["The learned potential treated Pr as La. DFT has Pr with its 4f shell in the core, so the edges leave out any 4f levels.", "By our own rule, a cell is partly crystallised if its cations' strongest Bragg peak is over half a perfect crystal's. Glassy ones have 0.15 to 0.4 of it, and some lie between.", "The hybrid's gaps of these glasses can miss those of real films by about 2 eV either way. Silica's is 9.9 eV against a measured 8.9 (Afanas'ev and Stesmans, 2000), and MgO's barriers on GaN are 2.3 eV for holes and 0.1 for electrons, against a measured 1.2 and 2.8 (Supardan and colleagues, 2019)."], "quench_ps": 13.8, "partly_crystallised": false, "density_g_cm3": 4.639, "optical_permittivity_zz": 3.139, "gap_ev": {"r2scan": 4.679, "hse06": 5.697, "dielectric_dependent_pbe0": 7.072, "dielectric_dependent_pbe0_with_vibrations": 6.756}, "cations": {"Pr": {"anions_around": 7.222, "median_bond_angstrom": 2.487}, "Si": {"anions_around": 4.0, "median_bond_angstrom": 1.629}}, "largest_force_left_ev_angstrom": 0.029, "structure_from_learned_potential": {"lattice_angstrom": [[11.392, 0.0, 0.0], [0.0, 11.392, 0.0], [0.0, 0.0, 11.392]], "sites_fractional": [["O", 0.5871, 0.7851, 0.2953], ["Pr", 0.5318, 0.2491, 0.8804], ["Pr", 0.1979, 0.1542, 0.4444], ["Pr", 0.0895, 0.4201, 0.2031], ["O", 0.9612, 0.7239, 0.7209], ["O", 0.8531, 0.3692, 0.8669], ["O", 0.2047, 0.9553, 0.364], ["Pr", 0.1171, 0.7588, 0.8402], ["Pr", 0.5743, 0.8478, 0.8465], ["Si", 0.5432, 0.2041, 0.1718], ["O", 0.4057, 0.8801, 0.4947], ["O", 0.0845, 0.1792, 0.2501], ["Pr", 0.1237, 0.102, 0.0354], ["Si", 0.3477, 0.8339, 0.6152], ["O", 0.8078, 0.596, 0.8376], ["O", 0.813, 0.1013, 0.6447], ["O", 0.821, 0.5774, 0.6017], ["O", 0.7642, 0.8883, 0.1911], ["Si", 0.3789, 0.3461, 0.6185], ["O", 0.0286, 0.2377, 0.902], ["Si", 0.7062, 0.8749, 0.3167], ["Pr", 0.7817, 0.7153, 0.0503], ["O", 0.9139, 0.4059, 0.3446], ["O", 0.6417, 0.9756, 0.3949], ["O", 0.6423, 0.247, 0.0737], ["Si", 0.3336, 0.3412, 0.091], ["O", 0.4873, 0.3916, 0.5356], ["Si", 0.1456, 0.4423, 0.5476], ["O", 0.7516, 0.8776, 0.9451], ["Pr", 0.746, 0.3895, 0.1963], ["O", 0.3, 0.0819, 0.8737], ["O", 0.7833, 0.7975, 0.4096], ["Si", 0.0754, 0.6996, 0.1369], ["O", 0.9358, 0.0653, 0.121], ["O", 0.3597, 0.8484, 0.9327], ["O", 0.9203, 0.3257, 0.0955], ["O", 0.7205, 0.7562, 0.7042], ["Pr", 0.3913, 0.6413, 0.0249], ["O", 0.9889, 0.6161, 0.2185], ["O", 0.4207, 0.2291, 0.101], ["O", 0.983, 0.2276, 0.4923], ["O", 0.1676, 0.381, 0.4211], ["Si", 0.9618, 0.1046, 0.2545], ["O", 0.2832, 0.4562, 0.5963], ["O", 0.7531, 0.3104, 0.4732], ["O", 0.1968, 0.6288, 0.1243], ["Pr", 0.6083, 0.8182, 0.5462], ["O", 0.731, 0.6, 0.2558], ["O", 0.3046, 0.4019, 0.2146], ["Pr", 0.4017, 0.9426, 0.2832], ["O", 0.6051, 0.9948, 0.666], ["O", 0.6988, 0.1223, 0.8488], ["Si", 0.88, 0.2822, 0.4145], ["O", 0.3883, 0.4263, 0.9914], ["O", 0.0933, 0.8279, 0.2043], ["O", 0.1571, 0.1212, 0.6729], ["O", 0.109, 0.9733, 0.8469], ["O", 0.079, 0.3876, 0.6585], ["O", 0.5642, 0.2907, 0.2837], ["Pr", 0.3872, 0.4927, 0.3752], ["O", 0.5861, 0.5991, 0.4383], ["O", 0.853, 0.1853, 0.3062], ["O", 0.0949, 0.577, 0.5196], ["O", 0.5051, 0.0282, 0.9539], ["O", 0.7407, 0.4974, 0.0265], ["Si", 0.2122, 0.031, 0.7667], ["Si", 0.6012, 0.64, 0.3015], ["Si", 0.6875, 0.1045, 0.7069], ["Si", 0.8326, 0.6699, 0.7136], ["O", 0.2523, 0.6111, 0.8653], ["Pr", 0.7365, 0.0433, 0.0473], ["Si", 0.9617, 0.3501, 0.9616], ["O", 0.3036, 0.0043, 0.0931], ["Pr", 0.553, 0.1624, 0.4622], ["O", 0.3505, 0.2224, 0.5609], ["Pr", 0.6655, 0.4375, 0.6094], ["O", 0.3857, 0.1159, 0.3605], ["Pr", 0.9699, 0.2046, 0.7001], ["O", 0.9813, 0.9868, 0.3375], ["O", 0.2277, 0.7518, 0.5991], ["Pr", 0.8921, 0.6274, 0.4067], ["O", 0.496, 0.5845, 0.2245], ["O", 0.6406, 0.43, 0.8182], ["O", 0.2715, 0.6582, 0.39], ["O", 0.5786, 0.7036, 0.9868], ["O", 0.0088, 0.7343, 0.0158], ["O", 0.2076, 0.2961, 0.0436], ["Si", 0.7544, 0.4733, 0.8891], ["O", 0.3938, 0.3429, 0.7574], ["O", 0.4524, 0.7668, 0.6823], ["O", 0.6122, 0.2244, 0.6679], ["Si", 0.3703, 0.9859, 0.9686], ["Si", 0.0862, 0.8887, 0.3318], ["Pr", 0.2114, 0.4246, 0.8465], ["O", 0.564, 0.0675, 0.1936], ["O", 0.2917, 0.9361, 0.6976], ["O", 0.0461, 0.4628, 0.9686], ["O", 0.0666, 0.7781, 0.4265], ["Si", 0.1732, 0.6935, 0.4814]]}, "structure_after_r2scan": {"lattice_angstrom": [[11.385, 0.197, 0.061], [0.197, 11.231, 0.171], [0.061, 0.171, 11.343]], "sites_fractional": [["O", 0.58, 0.7866, 0.2971], ["Pr", 0.5425, 0.2528, 0.8807], ["Pr", 0.196, 0.1508, 0.452], ["Pr", 0.0915, 0.4218, 0.2017], ["O", 0.9536, 0.7247, 0.7054], ["O", 0.8583, 0.3659, 0.8675], ["O", 0.2026, 0.957, 0.3593], ["Pr", 0.0976, 0.7604, 0.8347], ["Pr", 0.5766, 0.8465, 0.8459], ["Si", 0.5544, 0.1977, 0.1688], ["O", 0.3974, 0.8858, 0.5029], ["O", 0.0848, 0.1814, 0.2514], ["Pr", 0.1276, 0.1042, 0.0415], ["Si", 0.3417, 0.827, 0.6222], ["O", 0.8141, 0.5973, 0.841], ["O", 0.8172, 0.1058, 0.6372], ["O", 0.8181, 0.5681, 0.6031], ["O", 0.7648, 0.8785, 0.1908], ["Si", 0.3793, 0.3382, 0.6184], ["O", 0.0403, 0.24, 0.9016], ["Si", 0.7005, 0.8725, 0.3155], ["Pr", 0.7794, 0.706, 0.0525], ["O", 0.9192, 0.4122, 0.3432], ["O", 0.6333, 0.9765, 0.3913], ["O", 0.6554, 0.2419, 0.0719], ["Si", 0.3376, 0.3427, 0.0891], ["O", 0.4825, 0.376, 0.5235], ["Si", 0.1475, 0.4393, 0.5469], ["O", 0.7531, 0.8711, 0.9385], ["Pr", 0.7505, 0.3829, 0.1995], ["O", 0.2904, 0.0805, 0.8738], ["O", 0.7736, 0.7924, 0.4138], ["Si", 0.0737, 0.7054, 0.1367], ["O", 0.9335, 0.0736, 0.1225], ["O", 0.3738, 0.8511, 0.9413], ["O", 0.9316, 0.3302, 0.0974], ["O", 0.7104, 0.7486, 0.7014], ["Pr", 0.3882, 0.644, 0.019], ["O", 0.9891, 0.6201, 0.2201], ["O", 0.4331, 0.2328, 0.0977], ["O", 0.9878, 0.2326, 0.4969], ["O", 0.1724, 0.3777, 0.4209], ["Si", 0.9609, 0.1119, 0.2551], ["O", 0.2844, 0.4548, 0.5932], ["O", 0.7571, 0.3242, 0.4764], ["O", 0.1967, 0.6322, 0.1234], ["Pr", 0.6004, 0.8194, 0.5451], ["O", 0.7271, 0.5945, 0.2618], ["O", 0.3064, 0.4023, 0.2123], ["Pr", 0.4037, 0.949, 0.2851], ["O", 0.6111, 0.9968, 0.6621], ["O", 0.7101, 0.1209, 0.8456], ["Si", 0.8839, 0.29, 0.419], ["O", 0.3884, 0.4311, 0.9865], ["O", 0.0907, 0.8354, 0.2001], ["O", 0.1445, 0.1109, 0.6726], ["O", 0.1009, 0.9721, 0.862], ["O", 0.084, 0.3852, 0.662], ["O", 0.5769, 0.2776, 0.2832], ["Pr", 0.3816, 0.491, 0.3724], ["O", 0.5749, 0.5983, 0.4441], ["O", 0.8538, 0.1963, 0.3105], ["O", 0.0927, 0.5756, 0.5157], ["O", 0.5059, 0.0377, 0.9391], ["O", 0.741, 0.4921, 0.0268], ["Si", 0.2018, 0.0254, 0.7743], ["Si", 0.5956, 0.638, 0.3052], ["Si", 0.6937, 0.1048, 0.7039], ["Si", 0.8286, 0.6654, 0.7092], ["O", 0.2481, 0.6217, 0.862], ["Pr", 0.7443, 0.0355, 0.0432], ["Si", 0.9699, 0.3533, 0.9607], ["O", 0.3126, 0.0104, 0.0956], ["Pr", 0.5487, 0.1616, 0.4695], ["O", 0.3462, 0.2103, 0.5763], ["Pr", 0.6533, 0.4426, 0.6054], ["O", 0.3847, 0.1249, 0.3613], ["Pr", 0.9652, 0.2118, 0.7053], ["O", 0.9766, 0.991, 0.3401], ["O", 0.2253, 0.745, 0.5993], ["Pr", 0.8944, 0.6251, 0.4088], ["O", 0.4935, 0.586, 0.2256], ["O", 0.6461, 0.4344, 0.8151], ["O", 0.2703, 0.6618, 0.3872], ["O", 0.5813, 0.6985, 0.9879], ["O", 0.0024, 0.739, 0.0163], ["O", 0.2135, 0.297, 0.043], ["Si", 0.7574, 0.4732, 0.8883], ["O", 0.4008, 0.346, 0.7565], ["O", 0.4516, 0.7606, 0.6874], ["O", 0.6117, 0.2276, 0.6692], ["Si", 0.3752, 0.9915, 0.9676], ["Si", 0.0845, 0.8923, 0.3294], ["Pr", 0.2171, 0.4301, 0.8451], ["O", 0.5683, 0.056, 0.1809], ["O", 0.2762, 0.9191, 0.7121], ["O", 0.0475, 0.4696, 0.9606], ["O", 0.0624, 0.7805, 0.4256], ["Si", 0.1711, 0.6937, 0.4805]]}, "run_times": ["r²SCAN and HSE06 on the channel's crystal in our DFT code (4 atoms): 11 s on 16 vCPUs (Intel Xeon).", "melt, quench and vibrations of the glass with PET-MAD, 6 runs (99 atoms): 2,233 to 3,428 s each on 4 vCPUs (AMD EPYC).", "r²SCAN relaxation of the glass in our DFT code, 6 runs (99 atoms): 174 to 683 s each on 16 vCPUs (AMD EPYC, Intel Xeon).", "levels of the glass in our DFT code, once with HSE06 and twice with dielectric-dependent PBE0, 6 runs (99 atoms): 172 to 386 s each on 16 vCPUs (AMD EPYC, Intel Xeon).", "melt and quench of the insulator on the channel with PET-MAD, 10 runs (287 atoms): 838 to 1,955 s each on 16 vCPUs (AMD EPYC, Intel Xeon).", "r²SCAN relaxation of the stack in our DFT code, 10 runs (377 atoms): 480 to 1,326 s each on 16 vCPUs (AMD EPYC, Intel Xeon)."]}